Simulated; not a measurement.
{"formula": "Hf4InAlN2", "space_group": "P-6m2", "property": "electric field gradients and quadrupole couplings", "method": {"name": "r²SCAN", "program": "dft", "known_error": "In our tests on 74 crystals, 83 quadrupole couplings of various elements lay typically 10% from the measured ones, and within 25% four times in five, though small ones can be far off."}, "notes": ["The gradients are for atoms at rest. Vzz is the tensor's principal value of largest size. A coupling is the size of eQVzz/h, for the isotope's tabulated quadrupole moment Q (Stone, IAEA, INDC(NDS)-0833, 2021). A site's number counts its element's sites in the structure's order.", "Spin–orbit coupling is left out, which can move the gradients at and beside Hf and In. In our tests it moved some heavy elements' by next to nothing, and Bi's in Bi₂Se₃ by over half."], "caution": "Some of these results are doubtful; see the notes after them.", "values": {"sites": {"Hf1": {"Vzz_1e21_V_per_m2": 7.92, "asymmetry": 0.0, "isotope": "177Hf", "quadrupole_coupling_size_MHz": 645, "highest_NQR_line_MHz": 138}, "Hf2": {"Vzz_1e21_V_per_m2": 9.23, "asymmetry": 0.0, "isotope": "177Hf", "quadrupole_coupling_size_MHz": 752, "highest_NQR_line_MHz": 161}, "In": {"Vzz_1e21_V_per_m2": -21.6, "asymmetry": 0.0, "isotope": "115In", "quadrupole_coupling_size_MHz": 403, "highest_NQR_line_MHz": 67.2}, "Al": {"Vzz_1e21_V_per_m2": -4.54, "asymmetry": 0.0, "Vzz_axis": "along c", "isotope": "27Al", "quadrupole_coupling_size_MHz": 16.1, "highest_NQR_line_MHz": 4.83}, "N": {"Vzz_1e21_V_per_m2": -0.2, "asymmetry": 0.0, "isotope": "14N", "quadrupole_coupling_size_MHz": 0.097, "highest_NQR_line_MHz": 0.073}}}, "structure": {"cell": {"a": 3.211, "c": 14.502}, "sites": [["Hf", "2g", 0, 0, 0.3436], ["Hf", "2h", "1/3", "2/3", 0.1695], ["In", "1a", 0, 0, 0], ["Al", "1d", "1/3", "2/3", 0.5], ["N", "2i", "2/3", "1/3", 0.2559]], "relaxed_in": "r²SCAN", "starting_structure": "a calculated one from the Open Quantum Materials Database"}, "ground_state": {"method": "r²SCAN", "program": "dft", "energy_above_hull_meV_per_atom": 19, "magnetic_order": "none"}, "notes_on_the_results": {"notes": ["By Löwdin's projections, Al's p orbital along the axis of Vzz holds 1.02 electrons, and the two across it 0.66 each on average. These counts move charge from anions to cations, so they compare only between sites with like neighbours, and to about 0.03 electron. In our tests such counts followed large changes of a gradient, but not always those of about 10%.", "At Hf1, Hf2, In and N, a coarser mesh of k-points may change the gradient by up to a quarter, or by 0.04 × 10²¹ V/m² where it is small."]}, "run_times": {"this_property": ["r²SCAN single point with electric field gradients (8 atoms, 3,750 k-points): 26 s on 16 vCPUs (AMD EPYC).", "r²SCAN single point with electric field gradients (8 atoms, 2,000 k-points): 55 s on 4 vCPUs (AMD EPYC).", "r²SCAN single point (8 atoms, 900 k-points): 49 s on 4 vCPUs (AMD EPYC).", "Together these used 14 vCPU-minutes."]}}